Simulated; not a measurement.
{"formula": "Sc3Ni4", "space_group": "R-3", "property": "Bader charges", "method": {"name": "r²SCAN, with Bader's analysis of the density", "program": "our DFT code", "known_error": "In our tests on over 100 crystals, our DFT code's and VASP's mean charges of an element differed by 0.01 e in the median, and by about 0.3 e at most, in perchlorates, where our DFT code's match a calculation with all the electrons."}, "notes": ["Sites are numbered by element in the order of the structure's list, and are given only where an element's atoms differ by 0.05 e or more.", "A Bader charge is not an oxidation state: in a salt it's usually smaller, and in an alloy it also counts how the atoms share the space.", "Our own script averages the atoms' charges, and gives any maximum of the density on a bond between two like atoms of a non-metal or metalloid to those atoms.", "Electrons between the atoms, as in an electride, count as an atom's unless the density has a maximum there."], "values": {"mean_charges_e": {"Sc": 1.5, "Ni": -1.13}, "charges_of_unlike_sites_e": {"Ni1": -1.15, "Ni2": -0.93, "Ni3": -1.16}, "mean_basin_volumes_Å3": {"Sc": 10.5, "Ni": 18.1}}, "structure": {"cell": {"a": 11.803, "c": 5.181}, "sites": [["Sc", "18f", 0.0411, 0.2123, 0.2344], ["Ni", "3a", 0, 0, 0], ["Ni", "3b", 0, 0, 0.5], ["Ni", "18f", 0.052, 0.2688, 0.722]], "relaxed_in": "r²SCAN", "starting_structure": "a calculated one from the Alexandria database"}, "ground_state": {"method": "r²SCAN", "program": "our DFT code", "energy_above_hull_meV_per_atom": 64, "magnetic_order": "none"}, "run_times": {"this_property": ["Our DFT code, r²SCAN single point with Bader charges (14 atoms, 490 k-points): 22 s on 16 vCPUs (AMD EPYC)."]}}